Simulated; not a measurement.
{"formula": "Na3Ce2ScS6", "space_group": "C2/m", "property": "orbital make-up of the electronic states", "method": {"name": "r²SCAN, with Löwdin's projections of the states", "program": "our DFT code", "known_error": "In our tests on 61 crystals, our DFT code and VASP agreed within 0.05 eV on a centre and 1 point on a share nine times in ten, but another choice of orbitals often changes a share by 10 to 60% of itself, and typically moves a centre by 0.1 eV, or by 0.3 for an early metal's d and 0.7 for a metal's p."}, "notes": ["Our DFT code projects the states on free atoms' orbitals, made orthogonal by Löwdin's method, and our own script averages over energy, so counts and shares are approximate.", "A shell's centre is the mean energy of the middle 80% of its filled states, over all its element's atoms, and its marks are the means around their 10% and 90% points. Its count includes its share of the bonds, so a formally empty shell has one too.", "The shares of the highest filled and the lowest empty state are means over any states that are degenerate with them. Those within 0.3 eV can differ, since a flatter band nearby can outweigh that state.", "The rest of the states lies in shells that aren't named, such as most elements' outer s, or in no orbital, as between the atoms. Most metals' empty p shells aren't projected on, so their neighbours' counts and shares take in part of that weight.", "The d shells of Ce and Sc are wide enough to take in part of the neighbours' states, so their weight in the filled states can be too high.", "These states are calculated without spin–orbit coupling, which would split Ce 4f.", "The remaining notes are on the crystal's structure and ground state.", "r²SCAN leaves the 4f electron of trivalent Ce at the Fermi level, which can make an insulator a metal. A partly filled 4f shell has several states in r²SCAN, and a calculation can end in one that is up to 0.1 eV per atom above the lowest.", "Beside the open 4f shell of trivalent Ce, Eu or Yb, the gap in r²SCAN usually opens at the 4f levels, and was 4 to 8 times too narrow in our tests on five oxides.", "r²SCAN can choose the wrong magnetic order, or give one to a crystal that really has none."], "caution": "The crystal's structure or ground state is in some doubt; see the notes after the results.", "values": {"filled_shells": {"Ce 5d": {"electrons_per_atom": 1.7, "centre_eV": null, "lower_mark_eV": null, "upper_mark_eV": -2.9}, "Ce 4f": {"electrons_per_atom": 1.2, "centre_eV": -0.37, "lower_mark_eV": -2.7, "upper_mark_eV": 0.0}, "Sc 3d": {"electrons_per_atom": 1.5, "centre_eV": null, "lower_mark_eV": null, "upper_mark_eV": -2.9}, "S 3p": {"electrons_per_atom": 4.9, "centre_eV": -3.33, "lower_mark_eV": -4.4, "upper_mark_eV": -2.4}}, "shares_within_0.3_eV_of_the_valence_band_top_percent": {"Ce 4f": 99}, "shares_within_0.3_eV_of_the_conduction_band_bottom_percent": {"Ce 4f": 44, "Sc 3d": 25, "Ce 5d": 21, "S 3p": 4, "the rest": 6}, "shares_of_the_highest_filled_state_percent": {"Ce 4f": 100}, "shares_of_the_lowest_empty_state_percent": {"Ce 5d": 41, "Sc 3d": 39, "S 3p": 7, "Ce 4f": 3, "the rest": 10}, "other_spins_edge_below_the_valence_band_top_eV": 2.05, "other_spins_edge_above_the_conduction_band_bottom_eV": 0.11, "top_and_bottom_have_opposite_spins": false}, "structure": {"cell": {"a": 6.995, "b": 12.124, "c": 7.01, "beta": 109.51}, "sites": [["Na", "2a", 0, 0, 0], ["Na", "4g", 0, 0.3345, 0], ["Ce", "4h", 0, 0.1667, 0.5], ["Sc", "2d", 0, 0.5, 0.5], ["S", "4i", 0.2643, 0, 0.7256], ["S", "8j", 0.2324, 0.3441, 0.7294]], "relaxed_in": "r²SCAN", "starting_structure": "a calculated one from the Alexandria database"}, "ground_state": {"method": "r²SCAN", "program": "our DFT code", "energy_above_hull_meV_per_atom": 23, "magnetic_order": "ferromagnetic", "kind_of_order_is_decided_in_this_method": false}, "notes_on_the_results": {"notes": ["Part of Ce 5d lies far down, among the s bands, which pull its lower mark down to −13.0 eV, and can pull its centre too, which comes out at −4.78 eV, so neither is given as a value.", "Part of Sc 3d lies far down, among the s bands, which pull its lower mark down to −9.3 eV, and can pull its centre too, which comes out at −3.79 eV, so neither is given as a value.", "Energies are from the valence-band top, and states are counted down to −12 eV, or −17 for Ce 5d, Sc 3d and S 3p. A shell may have gaps between its marks, so its centre is a mean and needn't be a level. Weight in a distant band can pull a mark far out, and the centre too.", "The remaining notes are on the crystal's structure and ground state.", "The magnetic order is undecided, since the lowest states are too close to rank with confidence.", "The magnetic order is in doubt, since the runs that ranked the orders may have filled the orbitals differently."]}, "run_times": {"this_property": ["Our DFT code, r²SCAN single point with density of states (12 atoms, 5×5×5 k-mesh, 900-point k-mesh for the density of states, spin-polarised): 6.1 min on 16 vCPUs (Intel Xeon)."]}}